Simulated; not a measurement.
{"formula": "Ca2CuAu3Ga4", "space_group": "P-4m2", "property": "relaxed structure and formation energy", "method": {"name": "r²SCAN", "program": "our DFT code", "known_error": "On alloys and other crystals with few anions or none in our tests, it missed measured formation enthalpies by 0.05 eV per atom and volumes by 1.5% on average. Its competing phases and elements may have used any of our builds. Put on one zero, their energies agreed within 0.13 meV per atom in nine of ten, but about one magnetic run in fifty ended in another state."}, "notes": ["A learned potential took the relaxation's first steps, and DFT finished it. No distortion of lower symmetry was looked for, except any that an order of spins or orbitals brings, so the crystal may be unstable against one.", "The values with spin–orbit coupling rest on a further run, with no atom moved. All the others leave it out. In our tests on six compounds, our DFT code and VASP differed by 0.01 eV per atom on average in the coupling's effect on the formation energy.", "The hull is built from a list of measured and predicted phases of these elements, in the same method. Most of those were relaxed by a learned potential and then loosely by DFT, which in a few left the potential's cell as it was.", "In our tests the cohesive energies of 22 transition metals missed by 0.4 eV per atom on average, and a compound carries its elements' errors in proportion.", "The states at the Fermi level are averaged over about 0.1 eV.", "A label such as Au1 counts that element's sites, in the structure's order.", "The formation energy is relative to fcc Ca, fcc Cu, fcc Au and α-Ga.", "Our list of phases has no other structure of this formula, so none was compared."], "structure": {"cell": {"a": 4.267, "c": 10.756}, "sites": [["Ca", "2g", 0, 0.5, 0.2446], ["Cu", "1a", 0, 0, 0], ["Au", "1b", 0.5, 0.5, 0], ["Au", "2g", 0, 0.5, 0.6402], ["Ga", "1c", 0.5, 0.5, 0.5], ["Ga", "1d", 0, 0, 0.5], ["Ga", "2g", 0, 0.5, 0.8752]], "relaxed_in": "r²SCAN", "before_relaxation": {"source": "a calculated one from the Alexandria database", "space_group": "P-4m2", "cell": {"a": 4.325, "c": 10.901}, "sites": [["Ca", "2g", 0, 0.5, 0.2443], ["Cu", "1a", 0, 0, 0], ["Au", "1b", 0.5, 0.5, 0], ["Au", "2g", 0, 0.5, 0.642], ["Ga", "1c", 0.5, 0.5, 0.5], ["Ga", "1d", 0, 0, 0.5], ["Ga", "2g", 0, 0.5, 0.8754]]}}, "values": {"formation_energy_eV_per_atom": -0.544, "energy_above_hull_meV_per_atom": 21, "cohesive_energy_eV_per_atom": 3.51, "band_gap_eV": 0.0, "states_at_fermi_level_per_eV_per_atom": 0.4, "unenhanced_sommerfeld_coefficient_mJ_per_K2_per_mol_of_atoms": 0.94, "density_g_per_cm3": 8.59, "volume_Å3_per_atom": 19.58, "magnetic_order": "none", "formation_energy_with_spin_orbit_eV_per_atom": -0.563, "band_gap_with_spin_orbit_eV": 0.0, "states_at_fermi_level_with_spin_orbit_per_eV_per_atom": 0.4, "dimensions_of_bonding": 3, "is_polar": false, "nearest_neighbours_Å": {"Au–Ga": 2.52, "Cu–Ga": 2.52, "Ca–Au": 3.26}, "neighbours": {"Ca": "6 Au (4 at 3.26 and 2 at 3.39 Å), 8 Ga (4 at 3.28 and 4 at 3.48 Å) and 2 Cu at 3.39 Å", "Cu": "4 Ga at 2.52 Å, 4 Au at 3.02 Å and 4 Ca at 3.39 Å [distorted cuboctahedron]", "Au1": "4 Ga at 2.52 Å, 4 Cu at 3.02 Å and 4 Ca at 3.39 Å [distorted cuboctahedron]", "Au2": "5 Ga (1 at 2.53 and 4 at 2.61 Å) and 4 Ca at 3.26 Å", "Ga1 and Ga2": "4 Au at 2.61 Å, 4 Ga at 3.02 Å and 4 Ca at 3.48 Å [distorted cuboctahedron]", "Ga3": "2 Cu at 2.52 Å, 3 Au (2 at 2.52 and 1 at 2.53 Å) and 4 Ca at 3.28 Å"}, "lowest_mixture_of_other_formulas": [{"formula": "Ca3Au4Ga4", "space_group": "Immm", "share_of_atoms": 0.397, "formation_energy_eV_per_atom": -0.697, "structure_is_from": "Alexandria"}, {"formula": "Ca2Au3Ga5", "space_group": "Ibam", "share_of_atoms": 0.278, "formation_energy_eV_per_atom": -0.584, "structure_is_from": "Alexandria"}, {"formula": "CaAu2Ga2", "space_group": "P4/nmm", "share_of_atoms": 0.181, "formation_energy_eV_per_atom": -0.605, "structure_is_by_analogy": true}, {"formula": "Cu9Ga4", "space_group": "P-43m", "share_of_atoms": 0.144, "formation_energy_eV_per_atom": -0.118, "structure_is_from": "the Materials Project"}], "energy_above_that_mixture_meV_per_atom": 21}, "notes_on_the_results": {"notes": ["No lower state came from starting with parallel spins."]}, "run_times": {"relaxation_and_ground_state": ["The learned potential PET-MAD, first guess at the structure, which DFT may not use (10 atoms): 14 s on 4 vCPUs (AMD EPYC).", "Our DFT code, r²SCAN single point, 5 runs (10 atoms): from 17 s (196 k-points, light settings) to 33 s (432 k-points) on 4 vCPUs (AMD EPYC), summing to 1.9 min.", "Our DFT code, r²SCAN relaxation (10 atoms, 196 k-points, 6 steps): 46 s on 4 vCPUs (AMD EPYC).", "Our DFT code, r²SCAN relaxation (10 atoms, 432 k-points, 5 steps): 17 s on 16 vCPUs (AMD EPYC).", "Our DFT code, r²SCAN single point with band energies (10 atoms, 256 k-points, bands at 130 k-points): 17 s on 16 vCPUs (AMD EPYC).", "Our DFT code, r²SCAN single point with density of states (10 atoms, 147 k-points, 1,176-point k-mesh for the density of states): 14 s on 16 vCPUs (AMD EPYC).", "Our DFT code, r²SCAN+SOC single point with density of states (10 atoms, 147 k-points, 1,176-point k-mesh for the density of states): 55 s on 16 vCPUs (AMD EPYC).", "Together these used 39 vCPU-minutes."]}}